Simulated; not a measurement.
{"fragment": "SiIOH", "formula": "SiHOI", "face": "Mo₃Si(110)", "about": "Part of a network of reactions for the thermal atomic layer deposition of Mo3Si on itself. The slab was cut from the crystal at rev-vdW-DF2's lattice (a = 4.891 Å), and is 6.7 Å thick, with its lowest 44% of atoms held and Si outermost. In rev-vdW-DF2 it had the lowest surface energy of 15 endings of 5 low-index faces that aren't polar, each in its smallest cell, at chemical potentials midway between those of the film's equilibria with its two neighbouring solids. In rev-vdW-DF2's tests of this slab with Cl, CO and an adatom, a finer k-mesh than the energies' moved an energy of adsorption by up to 0.008 eV (0.5%), a wider cell (where the site was the same) by 0.005 eV (0.3%), and more held layers by 0.05 eV (3.1%), where the percentages are of those energies' mean size.", "method": "Plane-wave PAW DFT. rev-vdW-DF2 made the structures and vibrations, from starts that learned potentials proposed, and r²SCAN+rVV10, optB88-vdW and RPBE are single points on those structures. optB88-vdW is close kin to rev-vdW-DF2, so their agreement shows little, and RPBE has no dispersion, so it binds large fragments too weakly. A star marks what is adsorbed. Each fragment is alone in its cell on a clean face, where a film that grows is crowded and rough. Energies are electronic, with no zero-point energy unless they say so. The slab is Mo48Si24, with its lowest 32 atoms held, in a cell of 1.35 nm² by 25 Å, with a dipole correction. Its k-mesh is 2×2 shifted for structures and 3×3 shifted for energies, which are extrapolated from a Gaussian smearing of 0.2 eV. Each energy had a search for lower electronic states. rev-vdW-DF2's also tested for a magnet, and the other methods have spin only where it found one. Free molecules and solids were relaxed in rev-vdW-DF2 too, in cells and meshes of their own, and each method has one cutoff for them and the slab. Atoms count as bonded within 1.22 times the sum of their covalent radii plus 0.1 Å, and hollows of different stacking aren't told apart. Wavenumbers are with the slab held still, so by the reduced mass the stretch of a bond to one of its atoms is too low, by up to about half where that atom is much the lighter.", "search": "The learned potential PET-MAD relaxed 112 starts, which were made by docking it at random sites. It then tried 64 changes to the lowest. Another learned potential relaxed 144 more starts. DFT relaxed 5 of the proposed structures.", "known_errors": ["Against 9 binding energies of H, O and small molecules on Ru, Rh and Ir, derived from measurements, the mean absolute error was 0.33 eV (29% of the mean size) in rev-vdW-DF2, 0.49 (43%) in r²SCAN+rVV10, 0.33 (29%) in optB88-vdW and 0.29 (25%) in RPBE. In rev-vdW-DF2, all of them were too strong. RPBE's error is mostly that of NH₃ and two alkanes, which it binds too weakly or not at all. In rev-vdW-DF2, 7 differences between them of over 0.2 eV (0.61 on average) were 25% off, and 100% had the right sign. So rev-vdW-DF2 missed our pass mark (0.2 eV and 25%, with differences under 50% off and 85% right in sign). Trends between faces are barely tested. No measured case had a halogen, a precursor or a large ligand, or was on Mo or a compound.", "A random 75 early fragments were searched again, about three times as hard and from another seed. In rev-vdW-DF2 that found a state over 0.1 eV lower (3% of a mean formation energy) in 6 of them, by at most 0.8 eV. The larger ones among them had had about 50 to 65 starts on PET-MAD, where later ones have 112."], "first_starts_that_became_something_else_on_PET-MAD": {"SiOH* + I*": 25, "OH* + I* + Si*": 1}, "formation_energy_eV": {"reaction": "H2O(g) + SiH4(g) + HI(g) → SiIOH* + 3 H2(g)", "rev-vdW-DF2": -2.71, "r²SCAN+rVV10": -2.73, "optB88-vdW": -2.7, "RPBE": -1.78, "range": "0.95 eV, 38% of their mean size (0.03 eV without RPBE)", "signs": "agree"}, "in_rev-vdW-DF2": {"bonded": "Si to 1 Mo and 1 Si; I to 1 Mo", "bonds_to_the_slab_Å": {"Si3–Si(s)": [2.4], "Si3–Mo(s)": [2.44], "I4–Mo(s)": [2.97]}, "own_bonds_Å": {"O1–H2": 0.97, "O1–Si3": 1.65, "Si3–I4": 2.66}, "bader_charge_e": -0.15, "bader_charges_e": {"O1": -1.38, "H2": 0.58, "Si3": 1.06, "I4": -0.41}, "work_function_eV": {"clean": 4.7, "with_it": 4.52}, "d_band_centre_of_the_bonded_atoms_when_clean_eV": -0.28, "largest_move_of_a_slab_atom_Å": 0.15, "wavenumbers_cm-1": "45 50 82 93 153 190 223 253 295 759 870 3707", "poses_and_their_eV_above_it_on_the_structures_mesh": [["Si to 1 Mo and 1 Si; I to 1 Mo", 0.0], ["Si to 1 Mo and 1 Si; I to 1 Mo", 0.12], ["O to 1 Mo; Si to 2 Mo and 1 Si", 0.19], ["Si to 1 Mo and 1 Si", 0.3], ["Si to 2 Mo and 2 Si; I to 1 Mo", 0.31]], "structure_Å": "O1 0.00 0.00 3.05; H2 -0.39 -0.65 3.66; Si3 0.76 -0.56 1.69; I4 2.04 -2.76 2.47; Mo(s) 1.41 0.35 -0.48; Si(s) -0.26 -1.91 -0.01; Mo(s) 2.21 -2.75 -0.49"}, "run_times": ["a search for a fragment's poses with the learned potential PET-MAD (76 atoms): 499 s on 16 vCPUs (Intel Xeon).", "relaxations with a learned potential, and not DFT (76 atoms): 18 s on one shared H100.", "rev-vdW-DF2 relaxation of a slab, 6 runs (72 to 76 atoms): 31 to 589 s each on 16 vCPUs (AMD EPYC, Intel Xeon).", "rev-vdW-DF2 single point on a slab, with a search for lower electronic states, 3 runs (72 to 76 atoms): 15 to 344 s each on 16 vCPUs (AMD EPYC).", "r²SCAN+rVV10 single point on a slab, with a search for lower electronic states, 2 runs (72 to 76 atoms): 108 to 187 s each on 16 vCPUs (AMD EPYC).", "optB88-vdW single point on a slab, with a search for lower electronic states, 2 runs (72 to 76 atoms): 43 to 61 s each on 16 vCPUs (AMD EPYC).", "RPBE single point on a slab, with a search for lower electronic states, 2 runs (72 to 76 atoms): 35 to 116 s each on 16 vCPUs (AMD EPYC, Intel Xeon).", "rev-vdW-DF2 force constants of an adsorbate by finite differences in the DFT code (76 atoms): 453 s on 16 vCPUs (Intel Xeon)."]}